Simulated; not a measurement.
{"step": "Ru(CH2CHCHCH2)(PhEt)* + O* → Ru(CH2CHCHCH2)* + cyclo[C(CH2CH3)(O)CHCHCHCHCH]*", "abbreviations": {"PhEt": "ethylbenzene, C8H10"}, "face": "Ru(0001)", "about": "Part of a network of reactions for the thermal atomic layer deposition of Ru on itself. The slab was cut from the crystal at rev-vdW-DF2's lattice (a = 2.711, c = 4.276 Å), and is 6.4 Å thick, with its lowest 50% of atoms held. In rev-vdW-DF2's tests of this slab with Cl, CO and an adatom, a finer k-mesh than the energies' moved an energy of adsorption by up to 0.01 eV (0.5%), a wider cell (where the site was the same) by 0.01 eV (0.6%), and more held layers by 0.07 eV (3.3%), where the percentages are of those energies' mean size.", "method": "Plane-wave PAW DFT in our DFT code. rev-vdW-DF2 made the structures and vibrations, from starts that learned potentials proposed, and r²SCAN+rVV10, optB88-vdW and RPBE are single points on those structures. optB88-vdW is close kin to rev-vdW-DF2, so their agreement shows little, and RPBE has no dispersion, so it binds large fragments too weakly. A star marks what is adsorbed. Each fragment is alone in its cell on a clean face, where a film that grows is crowded and rough. Energies are electronic, with no zero-point energy unless they say so. The slab is Ru100, with its lowest 50 atoms held, in a cell of 1.59 nm² by 25 Å, with a dipole correction. Its k-mesh is 2×2 shifted for structures and 3×3 shifted for energies, which are extrapolated from a Gaussian smearing of 0.2 eV. Each energy had a search for lower electronic states. rev-vdW-DF2's also tested for a magnet, and the other methods have spin only where it found one. Wavenumbers are with the slab held still, so by the reduced mass the stretch of a bond to one of its atoms is too low, by up to about half where that atom is much the lighter. Reactants and products are each at their lowest found, and apart, from runs that aren't among those timed here. For a metal complex that any cycle doses, a whole silane, H2, O2, O3 and N2O, that is only among the forms in which it lands from the gas. Atoms count as bonded within 1.22 times the sum of their covalent radii plus 0.1 Å, and hollows of different stacking aren't told apart.", "search": "The learned potential PET-MAD began 64 scans, and refined the lowest. Another learned potential climbed from 32 copies of the lowest tops. A second search began from a low pose of Ru(CH2CHCHCH2)(PhEt)* that DFT had relaxed. DFT tried 3 of the lowest paths, and a lower one may exist. Moves between sites and conformers are taken to be faster than the step. One calculator jumped between all these structures, which is the likely cause of any warning on its trajectory's energy.", "known_errors": ["Against 15 barriers of small molecules on Ru, Rh, Ir and NiAl, derived from measurements (three are those of functionals that match molecular beams, one of them RPBE), the mean absolute error was 0.41 eV (46% of the mean size) in rev-vdW-DF2, 0.50 (55%) in r²SCAN+rVV10, 0.35 (39%) in optB88-vdW and 0.16 (18%) in RPBE. On average rev-vdW-DF2 put the 7 from the gas 0.56 eV (77%) too low, the 5 splittings on the surface 0.29 eV (31%) too low and the 3 recombinations 0.28 eV (22%) too high. In rev-vdW-DF2, 29 differences between them of over 0.2 eV (0.87 on average) were 58% off, and 86% had the right sign. So rev-vdW-DF2 missed our pass mark (0.2 eV and 25%, with differences under 50% off and 85% right in sign). RPBE met it. Trends between faces are barely tested. No measured case had a halogen, a precursor or a large ligand, or was on Mo or a silicide.", "In all 26 whole reactions that were checked against tabulated enthalpies (of metal halides, carbonyls and RuO₄), all four methods put the way from the gaseous precursor to the film too far uphill, by a mean 1.6 to 1.9 eV a molecule (47% to 57% of the mean size). Their spread doesn't show this error, and how it's shared among the steps is unknown.", "A random 162 steps were searched again on PET-MAD alone, about three times as hard and from another seed. In rev-vdW-DF2 its top was over 0.1 eV lower (about 14% of a typical barrier) in 24, and that much higher in 11. Only 10 of the lower ones were converged saddles that lead to the products, and those were at most 0.5 eV lower.", "As a test of the program alone, VASP made r²SCAN+rVV10 single points on the same structures for 1099 steps of smaller fragments without spin. Its barriers differed from our DFT code's by a mean 0.004 eV (0.6% of their mean size), and by at most 0.03."], "outcome": "The top is a saddle that was converged on DFT's forces, with a negative curvature along its mode. DFT relaxations from its two sides gave the structures before and after it. Those could stop at 0.05 eV/Å, so either may be a shelf and no true minimum. It's the highest point of a path of several stages, not all of which DFT followed.", "top_above_the_reactants_eV": {"r²SCAN+rVV10": 2.18, "optB88-vdW": 1.91, "RPBE": 1.96}, "reaction_energy_eV": {"rev-vdW-DF2": 0.5, "r²SCAN+rVV10": 0.46, "optB88-vdW": 0.58, "RPBE": 0.45, "range": "0.13 eV, 26% of their mean size (0.12 eV without RPBE)", "signs": "agree"}, "rates": {"about": "By transition-state theory, at kT/h over the highest in free energy of the top and the two sides, with no tunnelling, diffusion or count of equivalent paths. Where two fragments meet, a constant is per site, and is to be multiplied by both coverages. The adsorbate's atoms vibrate harmonically on a rigid slab, with imaginary modes and those under 50 cm⁻¹ raised to that, which understates the entropy of what is loosely bound.", "°C": [200, 300, 400], "forward": {"rev-vdW-DF2_zero_point_change_to_the_top_eV": 0.04, "rev-vdW-DF2_prefactor_over_the_top_at_300_°C_per_s": "2.8e+12", "log10_rate_constant_per_s": {"rev-vdW-DF2": [-9.3, -5.5, -2.8], "r²SCAN+rVV10": [-11.3, -7.1, -4.2], "optB88-vdW": [-8.4, -4.8, -2.2], "RPBE": [-8.9, -5.2, -2.6], "range": [2.9, 2.3, 2.0], "range_without_RPBE": [2.9, 2.3, 2.0]}}, "backward": {"rev-vdW-DF2_zero_point_change_to_the_top_eV": 0.03, "rev-vdW-DF2_prefactor_over_the_top_at_300_°C_per_s": "3.0e+13", "log10_rate_constant_per_s": {"rev-vdW-DF2": [-2.9, 0.0, 2.1], "r²SCAN+rVV10": [-5.2, -1.9, 0.5], "optB88-vdW": [-1.1, 1.5, 3.3], "RPBE": [-3.0, -0.1, 2.0], "range": [4.1, 3.4, 2.8], "range_without_RPBE": [4.1, 3.4, 2.8]}}}, "in_rev-vdW-DF2": {"apart": {"Ru(CH2CHCHCH2)(PhEt)*": "Ru to 3 Ru; C to 1 Ru (×6)", "O*": "O to 3 Ru", "Ru(CH2CHCHCH2)*": "Ru to 3 Ru; C to 3 Ru", "cyclo[C(CH2CH3)(O)CHCHCHCHCH]*": "O to 1 Ru; C to 1 Ru (×5)"}, "along_the_path": {"before": {"eV_against_the_top_on_the_structures_mesh": -1.23, "parting_Ru1–C20_Å": 2.18, "forming_C19–O30_Å": 3.25, "bonded": "Ru to 4 Ru; C to 1 Ru (×4); C to 2 Ru; O to 3 Ru"}, "top": {"eV_against_the_top_on_the_structures_mesh": 0.0, "parting_Ru1–C20_Å": 2.16, "forming_C19–O30_Å": 1.86, "bonded": "Ru to 3 Ru; C to 1 Ru (×4); O to 3 Ru"}, "after": {"eV_against_the_top_on_the_structures_mesh": -0.27, "parting_Ru1–C20_Å": 2.14, "forming_C19–O30_Å": 1.48, "bonded": "Ru to 3 Ru; C to 1 Ru (×4); O to 2 Ru"}}, "at_the_top": {"bonds_to_the_slab_Å": {"Ru1–Ru(s)": [2.54, 2.64, 2.72], "C22–Ru(s)": [2.28], "C24–Ru(s)": [2.31], "C26–Ru(s)": [2.23], "C28–Ru(s)": [2.21], "O30–Ru(s)": [2.04, 2.06, 2.3]}, "own_bonds_Å": {"Ru1–C2": 2.22, "Ru1–C5": 2.19, "C2–C5": 1.42, "Ru1–C7": 2.2, "C5–C7": 1.42, "Ru1–C9": 2.2, "C7–C9": 1.43, "C12–C16": 1.53, "C16–C19": 1.51, "Ru1–C20": 2.16, "C19–C20": 1.48, "C20–C22": 1.49, "C22–C24": 1.45, "C24–C26": 1.46, "C19–C28": 1.47, "C26–C28": 1.44}, "bader_charge_e": -0.8, "bader_charges_e": {"Ru1": 0.46, "C2": -0.13, "C5": -0.09, "C7": -0.08, "C9": -0.13, "C12": 0.03, "C16": 0.07, "C19": 0.15, "C20": -0.11, "C22": -0.13, "C24": -0.14, "C26": -0.13, "C28": -0.11, "O30": -0.85}, "work_function_eV": {"clean": 5.29, "with_it": 4.15}, "d_band_centre_of_the_bonded_atoms_when_clean_eV": -1.46, "largest_move_of_a_slab_atom_Å": 0.17, "wavenumbers_cm-1": "420i 45 61 73 79 92 103 116 120 157 162 178 205 227 270 281 312 331 338 356 371 400 410 441 472 487 518 524 558 616 661 703 720 743 765 773 815 827 852 865 882 887 905 918 931 934 935 945 989 1030 1036 1040 1042 1100 1121 1125 1163 1200 1206 1260 1277 1292 1318 1343 1357 1361 1364 1377 1422 1429 1444 1446 1446 1454 2941 2944 2975 2979 2980 2991 2999 3005 3005 3008 3016 3047 3047 3068 3081 3088", "structure_Å": "Ru1 0.00 0.00 2.09; C2 -0.79 -1.88 2.99; H3 -0.10 -2.69 2.72; H4 -1.84 -2.13 2.86; C5 -0.44 -0.96 4.02; H6 -1.21 -0.53 4.67; C7 0.88 -0.43 4.06; H8 1.10 0.40 4.74; C9 1.80 -0.83 3.05; H10 1.90 -1.88 2.78; H11 2.74 -0.27 2.96; C12 0.34 3.88 5.16; H13 -0.32 3.11 5.59; H14 -0.26 4.78 4.99; H15 1.10 4.13 5.92; C16 1.02 3.40 3.87; H17 1.64 2.51 4.07; H18 1.69 4.18 3.49; C19 0.02 3.06 2.78; C20 -0.77 1.82 2.96; H21 -0.76 1.54 4.02; C22 -2.15 1.74 2.41; H23 -2.75 0.93 2.83; C24 -2.87 2.96 2.11; H25 -3.93 2.99 2.40; C26 -2.14 4.21 2.10; H27 -2.68 5.13 2.37; C28 -0.70 4.22 2.23; H29 -0.26 5.19 2.50; O30 1.29 2.70 1.47; Ru(s) -1.27 -0.63 -0.01; Ru(s) 1.54 -0.62 0.04; Ru(s) 0.16 1.77 0.04; Ru(s) -2.55 1.76 0.17; Ru(s) -1.20 4.16 0.08; Ru(s) 2.86 1.80 0.04; Ru(s) 1.51 4.13 0.02"}}, "notes": ["Whatever has over nine atoms other than H is in a wider cell than the rest. Each energy is taken against its own cell's clean slab."], "doubts": ["Some of these results are doubtful; see the notes after them."], "notes_on_the_results": {"doubts": ["Ru(CH2CHCHCH2)(PhEt)* is 0.16 eV higher in rev-vdW-DF2 in the lowest pose found with no bond past the usual limit."]}, "run_times": ["a search for a fragment's poses with the learned potential PET-MAD (129 atoms): 1,349 s on 16 vCPUs (AMD EPYC).", "a search for a step's saddles with the learned potential PET-MAD, 2 runs (130 atoms): 5,337 to 6,544 s each on 16 vCPUs (AMD EPYC, Intel Xeon).", "rev-vdW-DF2 search for a saddle and its ends in our DFT code, with the learned potential PET-MAD choosing the steps, 2 runs (130 atoms): 5,326 to 10,053 s each on 16 vCPUs (AMD EPYC, Intel Xeon).", "rev-vdW-DF2 relaxation of a slab in our DFT code (100 atoms): 82 s on 16 vCPUs (AMD EPYC).", "rev-vdW-DF2 single point on a slab in our DFT code, with a search for lower electronic states, 2 runs (100 atoms): 47 to 779 s each on 16 vCPUs (AMD EPYC).", "r²SCAN+rVV10 single point on a slab in our DFT code, with a search for lower electronic states, 2 runs (100 to 130 atoms): 266 to 545 s each on 16 vCPUs (AMD EPYC, Intel Xeon).", "optB88-vdW single point on a slab in our DFT code, with a search for lower electronic states, 2 runs (100 to 130 atoms): 78 to 254 s each on 16 vCPUs (AMD EPYC, Intel Xeon).", "RPBE single point on a slab in our DFT code, with a search for lower electronic states, 2 runs (100 to 130 atoms): 54 to 174 s each on 16 vCPUs (AMD EPYC, Intel Xeon).", "searches for saddles and their ends with a learned potential, and not DFT (130 atoms): 28 s on one shared H100.", "rev-vdW-DF2 relaxation of a held top in our DFT code, with the learned potential PET-MAD choosing the steps (130 atoms): 243 s on 16 vCPUs (AMD EPYC).", "a run of our DFT code that needed more memory (130 atoms): 969 s on 16 vCPUs (AMD EPYC).", "rev-vdW-DF2 single point on a slab in our DFT code, with a search for lower electronic states (130 atoms): 371 s on 32 vCPUs (AMD EPYC).", "rev-vdW-DF2 force constants of an adsorbate by finite differences in our DFT code, 5 runs (130 atoms): 1,164 to 2,540 s each on 16 vCPUs (AMD EPYC, Intel Xeon)."]}